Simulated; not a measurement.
{"film": "amorphous In–Ga–Zn oxide (In:Ga:Zn = 2:1:2)", "defect": "an oxygen vacancy", "method": "Plane-wave PAW DFT in VASP 6.6.1, with the potentials In_d, Ga_d_GW, Zn, O and H, at 450 eV, in a periodic amorphous cell of about 72 metal atoms, made self-consistent at the one k-point (¼, ¼, ¼). Each run begins with a rough one in PBEsol, which in a charged cell gives a BRMIX warning, as it starts from neutral atoms. Every run is a single point at a structure that r²SCAN relaxed in our DFT code, in a cell that a learned potential had quenched. A defect's structure is a minimum from a search about one site. It needn't be the lowest there, nor its charge the stable one. The cell has one defect for about 100 O, and a uniform background cancels any charge. Its O are matched to the perfect film's by the least movement, which also names any vacant site, and a distance from the defect is from the nearest of that site and its H. r²SCAN and LAK are meta-GGAs, and HSE06 is a screened hybrid. A quadrupole coupling, as NMR sees it, is C_Q = eQV_zz/h, where V_zz is the largest principal value in size of the electric field gradient at the nucleus, with the atoms at rest and no spin. η is that tensor's asymmetry, from 0 to 1, and near 1 the sign of C_Q means little. Q is 2.85783 for ²H, −25.58 for ¹⁷O, 772 for ¹¹⁵In, 107 for ⁷¹Ga and 122 for ⁶⁷Zn, in mb (Pyykkö, Mol. Phys. 116, 1328, 2018), the last good to 8%. The cores are frozen, so their polarisation is left out. The atoms described are any H, any hydroxyl's O, the nearest metal to any H on metal and, where electrons are trapped, the nearby metal or pair of metals whose spheres gain most s electrons in r²SCAN. Beside an H, those must also match the metals that hold the electrons in our DFT code. If that leaves no O or no metal, the most changed one is added, which is that within 4 Å whose 1s level the defect moves most, up or down. In, Ga and Zn count as bonded to O within 2.65, 2.35 and 2.5 Å, and to H within 2.45, 2.2 and 2.25, and H to O within 1.3.", "film's_making": "The film is modelled by 7 cubic, periodic and stoichiometric cells of 161 atoms, with no surface and no hydrogen of their own. A learned potential cooled each from a melt, at 10 K/ps from 1,900 to 700 K, at no pressure. 1 more of this film's cells was dropped for beginning to crystallise. r²SCAN relaxed the cells to zero pressure, though a cube keeps a shear stress of about 1 GPa, and aged them: it put a vacancy (neutral, and +2) or a proton at each O, or a hydride beside each metal atom, relaxed, undid that and relaxed again, and kept any form that was over 0.04 eV lower with no O–O or metal–metal bond. A wider search can still find lower ones. A sputtered or ALD film isn't made so, and its structure may differ.", "known_errors": "Against PySCF's r²SCAN with all electrons in 11 small molecules, the gradients at In, Ga and Zn were on average 10 to 12% too small with the usual potentials, and 2 to 4% with semicore ones, which free the next s and p shells. With either they were about 4% too small at O, and 3% too large at H. In four cells of amorphous InGaZnO₄, semicore potentials raised In's by 10%, Ga's by 9% and Zn's by 4%. No value here is corrected for that. In five defects' cells with the usual potentials, a cutoff of 600 eV or four k-points moved an element's in r²SCAN by under 1% on average. No larger cell was tried, and no second code has repeated a film.", "lab_check": "Against seven measured couplings of Zn, Ga and O in crystalline oxides and hydroxides, r²SCAN's median miss was 20%, which misses our bar of 15%, LAK's 20% and HSE06's 18%. r²SCAN's were 20 to 26% too small at three Ga, 43% at the one Zn, and up to 17% too large at three O. With semicore potentials, which we tried afterwards, its median miss was 18%. We found none at In or H, or in a film.", "series": "Quadrupole couplings: oxygen vacancies in amorphous In–Ga–Zn oxide (In:Ga:Zn = 2:1:2)", "cell": {"name": "cell 4, site 146", "atoms_with_no_defect": "In28 Ga14 Zn28 O91", "side_Å": 12.72, "film's_density_g/cm³": 6.03}, "charge": "0", "metals_about_the_vacant_site_in_the_perfect_film": "InGaZn", "atoms_within_4_Å_of_the_defect_or_described_below,_by_their_numbers_in_this_cell,_xyz_in_Å": "the vacant site: 0.00 0.00 0.00; Ga 40: -0.06 1.42 -0.57; Zn 62: 1.07 -0.07 1.16; In 2: -2.05 -0.84 -0.22; O 157: -1.98 1.18 -0.95; O 118: 0.69 1.69 -2.25; O 139: 1.32 -1.94 1.71; O 99: -1.17 -2.73 -0.06; O 95: -0.12 2.97 0.46; O 84: 0.87 0.94 2.90; O 135: -2.20 1.36 2.11; Zn 65: 0.19 -3.07 -1.31; Zn 66: -0.57 -2.73 1.88; O 80: 3.13 0.66 1.15; O 122: -2.30 -1.21 -2.23; O 121: 2.28 -2.41 -1.14; In 27: -0.49 2.54 2.47; Zn 51: -3.02 2.05 0.54; Zn 45: 1.89 0.39 -3.15; Ga 34: 2.26 -3.09 0.57; O 88: -1.61 -1.78 3.13", "about_this_form": ["The perfect film here is a lower form of the cell, to which the search for this defect led."], "nuclei": [{"nucleus": "¹⁷O of atom 157", "is": "the most changed O within 4 Å", "neighbours_(and_how_many_O_each_metal_has)": "Ga at 1.97 Å (3 O), Zn at 2.01 Å (4 O), In at 2.15 Å (4 O), In at 2.32 Å (6 O)", "from_the_defect_Å": 2.5, "in_the_perfect_film": "Ga at 1.90 Å (4 O), Zn at 1.99 Å (4 O), In at 2.23 Å (6 O), In at 2.27 Å (5 O)", "moved_from_there_Å": 0.23, "in_the_perfect_film_in_r²SCAN": {"C_Q_MHz": 2.21, "η": 0.72}, "C_Q_MHz": {"r²SCAN": 1.79, "LAK": 1.73, "HSE06": 1.83}, "η": {"r²SCAN": 0.47, "LAK": 0.44, "HSE06": 0.38}}, {"nucleus": "⁷¹Ga of atom 40", "is": "a metal with a share of the trapped electrons", "neighbours": "O at 1.87, 1.87 and 1.97 Å; nearest metal Zn at 2.55 Å", "from_the_defect_Å": 1.53, "in_the_perfect_film": "O at 1.83, 1.83, 1.86 and 1.90 Å; nearest metal In at 3.02 Å", "moved_from_there_Å": 0.39, "s_electrons_gained_in_r²SCAN": 0.08, "in_the_perfect_film_in_r²SCAN": {"C_Q_MHz": 14.1, "η": 0.57}, "C_Q_MHz": {"r²SCAN": 14.1, "LAK": 15.0, "HSE06": 15.1}, "η": {"r²SCAN": 0.34, "LAK": 0.35, "HSE06": 0.31}}, {"nucleus": "⁶⁷Zn of atom 62", "is": "a metal with a share of the trapped electrons", "neighbours": "O at 1.97, 2.02 and 2.19 Å; nearest metal Ga at 2.55 Å", "from_the_defect_Å": 1.58, "in_the_perfect_film": "O at 1.90, 1.93, 1.96 and 2.09 Å; nearest metal In at 3.09 Å", "moved_from_there_Å": 0.34, "s_electrons_gained_in_r²SCAN": 0.06, "in_the_perfect_film_in_r²SCAN": {"C_Q_MHz": 19.5, "η": 0.21}, "C_Q_MHz": {"r²SCAN": 19.8, "LAK": 20.7, "HSE06": 20.6}, "η": {"r²SCAN": 0.53, "LAK": 0.56, "HSE06": 0.58}}], "other_atoms_within_4_Å": {"columns": "the atom (and its neighbours), its distance from the defect in Å, C_Q in MHz in the perfect film in r²SCAN, the same here in r²SCAN, LAK and HSE06, and η here in r²SCAN", "rows": ["In 2 (4 O, was 5 O) 2.22 -136 219 214 231 0.48", "O 118 (InGaZn2) 2.90 -2.99 3.05 2.85 3.20 0.75", "O 139 (InGaZn2) 2.90 -1.41 2.00 1.92 2.03 0.81", "O 99 (In2Zn2) 2.97 3.03 2.93 2.87 2.99 0.84", "O 95 (InGaZn) 3.01 4.76 4.62 4.38 4.77 0.52", "O 84 (In2Zn2) 3.17 1.89 1.76 1.66 1.83 0.61", "O 135 (InZn2) 3.34 3.87 3.42 3.17 3.60 0.42", "Zn 65 (4 O) 3.35 -40.2 -40.8 -40.8 -43.1 0.46", "Zn 66 (5 O, was 4 O) 3.36 23.1 21.0 21.4 21.3 0.88", "O 80 (InGaZn2) 3.40 1.75 1.67 1.61 1.79 0.89", "O 122 (In3) 3.43 2.70 2.59 2.23 2.85 0.77", "O 121 (Ga2Zn2) 3.50 -3.28 -3.15 -3.07 -3.23 0.75", "In 27 (6 O) 3.58 -187 -193 -192 -203 0.66", "Zn 51 (4 O) 3.68 -20.3 -20.8 -21.0 -21.8 0.79", "Zn 45 (4 O) 3.69 14.2 16.9 17.2 17.1 0.57", "Ga 34 (4 O) 3.87 -20.4 -19.2 -19.2 -20.3 0.29", "O 88 (InZn2) 3.94 3.77 3.84 3.55 3.99 0.62"]}, "run_times": ["r²SCAN ground state, with core levels and field gradients, in VASP, 2 runs (160 to 161 atoms): 402 to 701 s each on 16 vCPUs (AMD EPYC).", "LAK ground state, with core levels and field gradients, in VASP (160 atoms): 691 s on 16 vCPUs (Intel Xeon).", "HSE06 ground state, with core levels and field gradients, in VASP (160 atoms): 3,028 s on 16 vCPUs (AMD EPYC)."]}